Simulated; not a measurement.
{"formula": "Cr2P5O16", "space_group": "P2/c", "property": "effective masses", "method": {"name": "r²SCAN+U without spin–orbit coupling or phonons, as the bare bands' conductivity masses, averaged over each edge's carriers at 300 K", "program": "The DFT code and BoltzTraP2 26.3.1"}, "notes": ["A carrier's mass is the harmonic mean over directions.", "The distance to the next band is the least at one k-point, among the states within 0.1 eV of the edge.", "A density-of-states mass is that of one band with both spins which would hold as many carriers.", "The moments are held in their order, which a real crystal may have lost at 300 K. Another order, even of nearly the same energy, can halve or double a heavy mass.", "Values are capped at 50 mₑ. A heavier mass is only rough, and the interpolation's noise can make it far too light.", "These masses can depend strongly on the U, and with the same U two codes differed by a quarter in one of our tests. Real carriers in such a crystal may hop as small polarons, which are left out.", "Coordinates of k are in the reciprocal axes of the conventional cell.", "The remaining notes are on the crystal's structure and ground state.", "In our tests on oxides, the gap in r²SCAN with a U missed measured ones by 0.5 eV on average, and was about as often too wide as too narrow.", "r²SCAN+U can choose the wrong magnetic order, or give one to a crystal that really has none."], "caution": "Some of these results are doubtful; see the notes after them.", "structure": {"cell": {"a": 4.975, "b": 6.661, "c": 18.643, "beta": 90.76}, "sites": [["Cr", "4g", 0.2454, 0.1815, 0.4072], ["P", "2e", 0, 0.261, 0.25], ["P", "4g", 0.2444, 0.1248, 0.5764], ["P", "4g", 0.2643, 0.4605, 0.1309], ["O", "4g", 0.0454, 0.0502, 0.9294], ["O", "4g", 0.0671, 0.3585, 0.0821], ["O", "4g", 0.1482, 0.1427, 0.3056], ["O", "4g", 0.2046, 0.4107, 0.213], ["O", "4g", 0.2229, 0.3061, 0.633], ["O", "4g", 0.336, 0.2152, 0.5063], ["O", "4g", 0.4342, 0.0227, 0.111], ["O", "4g", 0.4429, 0.4216, 0.3816]], "relaxed_in": "r²SCAN+U (U = 1 eV on Cr)", "starting_structure": "a calculated one from the Materials Project"}, "values": {"electron_mass_mₑ": "over 50", "electron_masses_by_direction_mₑ": {"at 35° from [10−1]": "over 50", "at 25° from [101]": "over 50", "along b": "over 50"}, "electron_density_of_states_mass_mₑ": 17, "effective_density_of_conduction_states_at_300_K_per_cm3": 1.8e+21, "conduction_bottom_at": "zone-boundary point k = (0, 0.5, 0)", "distance_to_the_next_conduction_band_of_its_spin_eV": 0.0, "distance_to_the_conduction_bottom_of_the_other_spin_eV": 3.35, "hole_mass_mₑ": 5.3, "hole_masses_by_direction_mₑ": {"along a": 3.0, "along b": 4.5, "along c": "over 50"}, "hole_density_of_states_mass_mₑ": 3.4, "effective_density_of_valence_states_at_300_K_per_cm3": 1.6e+20, "valence_top_at": "zone-boundary point k = (0.5, 0, 0)", "distance_to_the_next_valence_band_of_its_spin_eV": 0.0, "distance_to_the_valence_top_of_the_other_spin_eV": 0.99}, "ground_state": {"method": "r²SCAN+U", "program": "dft", "energy_above_hull_meV_per_atom": 9, "magnetic_order": "ferromagnetic", "kind_of_order_is_decided_in_this_method": false}, "notes_on_the_results": {"notes": ["The conduction band comes within 0.02 eV of its bottom at the zone-boundary point k = (0.5, 0, 0) too.", "Electrons, whose edge lies at the zone-boundary point k = (0, 0.5, 0): 99 mₑ at 35° from [10−1], 140 at 25° from [101] and 190 along b, with a harmonic mean of 130. Their band comes within 0.02 eV of that edge at the zone-boundary point k = (0.5, 0, 0), where the gap counts as direct. Their density-of-states mass, that of one band with both spins which would hold as many carriers as all their valleys do, is 17.1 mₑ. At the edge's own wavevector, the next band of its spin lies 0.01 eV higher. Among the states within 0.1 eV of the edge, that vertical distance falls to zero. The other spin's edge lies about 3.35 eV higher.", "Holes, whose edge lies at the zone-boundary point k = (0.5, 0, 0): 2.96 mₑ along a, 4.45 along b and 130 along c, with a harmonic mean of 5.26. Their density-of-states mass, that of one band with both spins which would hold as many carriers as all their valleys do, is 3.42 mₑ. At the edge's own wavevector, the next band of its spin lies 0.01 eV lower. Among the states within 0.1 eV of the edge, that vertical distance falls to zero. The other spin's edge lies about 0.99 eV lower.", "The gap of these bands, 0.20 eV, is well under HSE06's, 0.64, but HSE06 can overstate the gaps of such compounds, so either may be the nearer.", "The real crystal may be a metal, without these band edges.", "The remaining notes are on the crystal's structure and ground state.", "The magnetic order is undecided, since the lowest states are too close to rank with confidence."], "on_the_method": {"known_error": "We have no test on magnets or on bands as narrow as its electrons' and holes', whose masses depend strongly on the functional and the U, and whose real carriers often hop as small polarons."}}, "run_times": {"this_property": ["r²SCAN+U single point with band energies, 7 runs (46 atoms, 60 k-points, spin-polarised): from 33 s (bands at 1 k-point) to 2.7 min (bands at 160 k-points) on 16 vCPUs (AMD EPYC), summing to 13 min.", "BoltzTraP2, band interpolation and Boltzmann transport (46 atoms, 10 bands, 121 irreducible k-points): 3 s on 4 vCPUs (AMD EPYC).", "Together these used 3.4 vCPU-hours."]}}